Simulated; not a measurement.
{"subject": "A step of wet etching: the Si–O bond of Si(CH₃)(OH)₂–OSi(OH)₃, attacked in water by H₃O⁺ (hydrolysis), with 3 further water molecules", "context": "The cluster is a free molecule that stands for one site of a low-k organosilicate, with no lattice to hold it. The etchant is met in acid baths. Clusters and etchants are crossed systematically, so this needn't be a workable etch, and one step's rate isn't a film's etch rate.", "cluster_smiles": "C[Si:1](O)(O)[O:2][Si](O)(O)O", "etchant_smiles": "[OH3+:3]", "numbered_atoms": "1 is the centre, 2 leaves it, and 3 or an atom like it attacks. Protons on N, O, S and halogens are free to move, so the names are of the starting forms.", "total_charge": 1, "method": {"search": "A learned potential (OrbMol-v2), with a correction for the solvent that we fitted to DFT, searched at random for the complexes, intermediates and saddles, with protons passing directly or by way of the other molecules. It kept only paths on which the named etchant breaks the named bond, though a water may bind the centre too, and which leave the cluster's other bonds whole. So an attack by another of the molecules, on another bond or on a capping group may be faster. Most of that search ran on a quicker network that we taught to copy the potential, which then refined the lowest. All structures are closed shells, so no path by way of radicals, or of the solid's own electrons and holes, was searched.", "structures_and_vibrations": "B3LYP-D4 in PySCF, in a C-PCM continuum of water with SMD's radii (but at least 2 Å for metals), then converged the lowest candidates, followed each saddle downhill to both its ends by relaxations in short steps, and gave the vibrations, by differences of its forces. Its basis is def2-SVP on H to F, and def2-TZVP on heavier atoms without the main groups' f functions, with diffuse functions on N, chalcogens and halogens. Every structure, vibration and energy here is from DFT or beyond. ", "energies": "Final energies are single points by PySCF, in the def2-TZVPD basis with density fitting, in SMD's continuum of water at 25 °C, with SMD18's radii for Br and I and at least 2 Å for each metal. Elements past Kr have def2's scalar-relativistic core potentials, and there is no other relativity, no spin–orbit coupling and no counterpoise correction. The second continuum is C-PCM, with 1.2 times the van der Waals radii (1.32 Å for H, and at least 2.4 Å for metals) and no surface tensions. The values in a vacuum are on the same structures. There most ions with two or more negative charges don't bind their last electrons, which only the basis holds in. CCSD(T) is a composite estimate of its basis limit in a vacuum, with ωB97M-V's solvation energy added: Hartree–Fock in quadruple zeta, MP2's correlation extrapolated from triple and quadruple zeta (both by PySCF), and Psi4's DLPNO-CCSD(T) less its local MP2 in triple zeta, with its normal cut-offs, but for a tight one on pairs and looser ones on triples. The bases are jun-cc-pV(n+d)Z for H, B to F and Al to Cl, cc-pwCVnZ for the d block, and aug-cc-pwCVnZ less its highest diffuse shell for the heavier p block, with core potentials from Cu on. The d block's outer cores and the heavier p block's d shells are correlated, and other cores are frozen. On 14 small reactions of ours, the local approximation was 0.014 eV (0.6% of their mean size) from canonical CCSD(T) on average, and at most 0.04 eV (3%), and bound every complex a little too weakly.", "charges_and_bond_orders": "Charges, Wiberg's bond orders (both in intrinsic atomic orbitals) and frontier levels are ωB97M-V's in SMD. Atoms are numbered by their lines in that point's own structure, and angles are in degrees.", "free_energies": "A free energy adds to each method's energy the zero-point and thermal terms of a rigid rotor and harmonic oscillator, with Grimme's free-rotor entropy for soft modes, at 1 mol/L. Each state is the lowest arrangement that was found for it, with no symmetry number or entropy of conformers, so values are for one bond. Changes of conformer and of hydrogen bonds, the moves of protons away from an intermediate's centre or within the reactants' and products' complexes, and a metal's uptake of water are all taken to be fast.", "barriers_and_rates": "The barrier is the largest rise in free energy along the path, from the separate reactants, their complex, or any intermediate that is reached before that rise's top. B3LYP-D4, with estimated thermal terms, judges which minima off the path are so reached. But where such a minimum seemed deep enough to raise the barrier, and its way in lay within about 30 kJ/mol of that top, ωB97M-V at 25 °C settles it for all methods. Every method's barrier is along the path that is lowest by ωB97M-V, which needn't be its own lowest. Rates are Eyring's, with no tunnelling or recrossing. The continuum is that of pure water at 25 °C at every temperature, which is a rough stand-in for a hot or concentrated bath, and its own entropy is counted in the energy. Bringing molecules together costs a gas's entropy here, so a barrier from the separate reactants probably grows too fast with temperature, by roughly 15 kJ/mol in 100 K, and these rates give no reliable activation energy."}, "known_errors": "These calculations missed their check against measurements, in every method. On 31 measured rates of molecules in water, ωB97M-V's barriers are 13 kJ/mol (17%) off on average, which is over a hundredfold in rate. It orders 49 of 53 clearly different pairs of molecules' rates rightly, but its differences are about as far off as the measured ones are large. Against 19 etch rates of Si, Ge and their compounds, each taken as one site's barrier, it's 27 kJ/mol (30%) off, and orders only 16 of 21 clear pairs rightly, so it doesn't predict selectivities. Its 22 activation energies are 30 kJ/mol (51%) too low on average. No molecule tested an oxidation, fluoride's attack on Si, or any bond of Si or Ge but Si–O, and nothing tested HfO₂, ZrO₂, a low-k film or any III–V compound but AlN. For Si–O bonds, ωB97M-V's barriers are 13 kJ/mol (19%) too high on average for four methylsiloxanes with H₃O⁺ and OH⁻, but 30 (30%) too low against six etch rates of silica. H₃O⁺ has to stay beside the bond, and one of its own few waters attacks, so its barrier is probably higher than in a bath. Water's own path also runs in such a bath, so a barrier above water's doesn't mean that this etchant slows the step. In our own tests, three new searches in place of the one, with an earlier and less thorough way of following them up, moved 102 barriers by 4 kJ/mol (6%) on average, 13 of them by over 10, and by at most 26. Converging and vibrating the structures again in a triple-zeta basis on every atom moved 21 smaller cases' barriers by 1.2 kJ/mol (1.4%) on average, and by at most 4. The forces leave out the grid's response. Adding it, on a finer grid, moved 34 structures' free energies by 0.3 kJ/mol on average (0.4% of a typical barrier), and by at most 3.", "separate_reactants": {"about": "The zero of every level is the cluster alone at 1 mol/L, and the etchant together with its waters at 1 mol/L, each in the continuum.", "cluster": {"centre": "Si2", "centre's_charge": 1.86, "centre's_neighbours": [{"atoms": "Si2–O5", "group": "O(Si), which leaves", "length_ang": 1.644, "bond_order": 0.7, "charge": -1.02, "hydrogen_bonds_accepted": 0}, {"atoms": "Si2–C1", "group": "CH₃", "length_ang": 1.836, "bond_order": 0.81, "charge": -0.94, "angle_from_the_leaving_atom": 112}, {"atoms": "Si2–O3", "group": "OH", "length_ang": 1.657, "bond_order": 0.72, "charge": -0.9, "hydrogen_bonds_accepted": 1, "angle_from_the_leaving_atom": 102}, {"atoms": "Si2–O4", "group": "OH", "length_ang": 1.644, "bond_order": 0.77, "charge": -0.91, "hydrogen_bonds_accepted": 0, "angle_from_the_leaving_atom": 110}], "highest_filled_eV": -11.26, "lowest_empty_eV": 0.559}, "etchant_with_its_waters": {"molecules": "H₃O⁺ + 3 H₂O", "highest_filled_eV": -12.24, "imaginary_modes_counted_as_real_per_cm": ["30i"]}}, "mechanism": "associative: the centre takes a new group, and the bond breaks afterwards", "lowest_path_found": [{"point": "the reactants' complex", "molecules": "Si₂CH₈O₆ + H₃O⁺ + 3 H₂O", "energy_without_thermal_terms_by_ωB97M-V_kJ_per_mol": -56.1, "centre": "Si2", "centre's_charge": 1.85, "centre's_neighbours": [{"atoms": "Si2–O5", "group": "O(Si), which leaves", "length_ang": 1.636, "bond_order": 0.72, "charge": -1.01, "hydrogen_bonds_accepted": 0}, {"atoms": "Si2–C1", "group": "CH₃", "length_ang": 1.835, "bond_order": 0.82, "charge": -0.94, "angle_from_the_leaving_atom": 112}, {"atoms": "Si2–O3", "group": "OH", "length_ang": 1.663, "bond_order": 0.71, "charge": -0.88, "hydrogen_bonds_accepted": 1, "angle_from_the_leaving_atom": 108}, {"atoms": "Si2–O4", "group": "OH", "length_ang": 1.653, "bond_order": 0.73, "charge": -0.88, "hydrogen_bonds_accepted": 1, "angle_from_the_leaving_atom": 105}]}, {"point": "saddle 1", "what": "Between the two ends of its descents, Si2–O11 forms and H22 moves from O12 to O5.", "unstable_mode_per_cm": "478i", "that_mode_mostly_changes": ["O12–H22", "O5–H22"], "free_energy_at_25_C_kJ_per_mol": {"ωB97M-V": 88.7, "PBE0-D3(BJ)": 90.4, "r²SCAN-D4": 85.4, "LC-ωPBE-D3(BJ)": 90.4, "ωB97M-V in C-PCM": 91.1}, "energy_without_thermal_terms_by_ωB97M-V_kJ_per_mol": 22.3, "centre": "Si2", "centre's_charge": 1.79, "centre's_neighbours": [{"atoms": "Si2–O5", "group": "OH(Si), which leaves", "length_ang": 1.813, "bond_order": 0.46, "charge": -0.9, "hydrogen_bonds_accepted": 0}, {"atoms": "Si2–C1", "group": "CH₃", "length_ang": 1.853, "bond_order": 0.8, "charge": -0.93, "angle_from_the_leaving_atom": 96}, {"atoms": "Si2–O3", "group": "OH", "length_ang": 1.655, "bond_order": 0.75, "charge": -0.9, "hydrogen_bonds_accepted": 0, "angle_from_the_leaving_atom": 91}, {"atoms": "Si2–O4", "group": "OH", "length_ang": 1.664, "bond_order": 0.72, "charge": -0.88, "hydrogen_bonds_accepted": 0, "angle_from_the_leaving_atom": 88}, {"atoms": "Si2–O11", "group": "OH₂", "length_ang": 2.062, "bond_order": 0.32, "charge": -0.71, "hydrogen_bonds_accepted": 0, "angle_from_the_leaving_atom": 174}], "other_changing_bonds": [{"atoms": "O5–H22", "length_ang": 1.174, "bond_order": 0.44}, {"atoms": "O12–H22", "length_ang": 1.244, "bond_order": 0.38}]}, {"point": "intermediate 1", "what": "an adduct", "molecules": "Si₂CH₁₁O₇⁺ + 3 H₂O", "free_energy_at_25_C_kJ_per_mol": {"ωB97M-V": 88.0, "PBE0-D3(BJ)": 91.2, "r²SCAN-D4": 87.4, "LC-ωPBE-D3(BJ)": 90.2, "ωB97M-V in C-PCM": 88.2}, "energy_without_thermal_terms_by_ωB97M-V_kJ_per_mol": 17.8, "centre": "Si2", "centre's_charge": 1.79, "centre's_neighbours": [{"atoms": "Si2–O5", "group": "OH(Si), which leaves", "length_ang": 1.911, "bond_order": 0.39, "charge": -0.86, "hydrogen_bonds_accepted": 0}, {"atoms": "Si2–C1", "group": "CH₃", "length_ang": 1.853, "bond_order": 0.81, "charge": -0.92, "angle_from_the_leaving_atom": 92}, {"atoms": "Si2–O3", "group": "OH", "length_ang": 1.661, "bond_order": 0.72, "charge": -0.89, "hydrogen_bonds_accepted": 0, "angle_from_the_leaving_atom": 85}, {"atoms": "Si2–O4", "group": "OH", "length_ang": 1.657, "bond_order": 0.75, "charge": -0.9, "hydrogen_bonds_accepted": 0, "angle_from_the_leaving_atom": 92}, {"atoms": "Si2–O11", "group": "OH₂", "length_ang": 1.911, "bond_order": 0.4, "charge": -0.69, "hydrogen_bonds_accepted": 0, "angle_from_the_leaving_atom": 174}]}, {"point": "saddle 2", "what": "Between the two ends of its descents, Si2–O5 breaks and H26 moves from O11 to O13.", "unstable_mode_per_cm": "62i", "that_mode_mostly_changes": ["Si2–O5"], "free_energy_at_25_C_kJ_per_mol": {"ωB97M-V": 97.2, "PBE0-D3(BJ)": 100.1, "r²SCAN-D4": 97.1, "LC-ωPBE-D3(BJ)": 102.7, "ωB97M-V in C-PCM": 98.8}, "energy_without_thermal_terms_by_ωB97M-V_kJ_per_mol": 23.6, "centre": "Si2", "centre's_charge": 1.8, "centre's_neighbours": [{"atoms": "Si2–O5", "group": "OH(Si), which leaves", "length_ang": 2.201, "bond_order": 0.24, "charge": -0.86, "hydrogen_bonds_accepted": 0}, {"atoms": "Si2–C1", "group": "CH₃", "length_ang": 1.846, "bond_order": 0.82, "charge": -0.92, "angle_from_the_leaving_atom": 86}, {"atoms": "Si2–O3", "group": "OH", "length_ang": 1.661, "bond_order": 0.72, "charge": -0.87, "hydrogen_bonds_accepted": 1, "angle_from_the_leaving_atom": 83}, {"atoms": "Si2–O4", "group": "OH", "length_ang": 1.629, "bond_order": 0.81, "charge": -0.91, "hydrogen_bonds_accepted": 0, "angle_from_the_leaving_atom": 88}, {"atoms": "Si2–O11", "group": "OH₂", "length_ang": 1.831, "bond_order": 0.46, "charge": -0.7, "hydrogen_bonds_accepted": 0, "angle_from_the_leaving_atom": 178}], "other_changing_bonds": [{"atoms": "O11–H26", "length_ang": 1.039, "bond_order": 0.62}, {"atoms": "O13–H26", "length_ang": 1.491, "bond_order": 0.2}]}, {"point": "the products' complex", "molecules": "SiCH₆O₃ + SiH₄O₄ + H₃O⁺ + 2 H₂O", "energy_without_thermal_terms_by_ωB97M-V_kJ_per_mol": -31.3, "centre": "Si2", "centre's_charge": 1.84, "centre's_neighbours": [{"atoms": "Si2–O5", "group": "OH(Si), which leaves", "length_ang": 3.617, "bond_order": 0, "charge": -0.9, "hydrogen_bonds_accepted": 1}, {"atoms": "Si2–C1", "group": "CH₃", "length_ang": 1.837, "bond_order": 0.82, "charge": -0.94}, {"atoms": "Si2–O3", "group": "OH", "length_ang": 1.67, "bond_order": 0.7, "charge": -0.88, "hydrogen_bonds_accepted": 1}, {"atoms": "Si2–O4", "group": "OH", "length_ang": 1.651, "bond_order": 0.72, "charge": -0.89, "hydrogen_bonds_accepted": 1}, {"atoms": "Si2–O10", "group": "OH", "length_ang": 1.639, "bond_order": 0.78, "charge": -0.92, "hydrogen_bonds_accepted": 0}]}], "barrier": {"range_over_the_methods_kJ_per_mol": 5.6, "that_range_as_percent_of_ωB97M-V's_barrier": 6, "by_ωB97M-V_it_runs": "from the separate reactants to saddle 2", "its_parts_by_ωB97M-V_kJ_per_mol": {"energy_in_a_vacuum": 19.0, "the_continuum": 4.6, "zero_point_energy": 14.1, "thermal_enthalpy": -4.7, "minus_T_times_entropy": 64.2}, "the_same_rise_by_the_structures'_B3LYP-D4_kJ_per_mol": 102.0}, "rates": [{"celsius": 25, "barrier_by_ωB97M-V_kJ_per_mol": 97.2, "log10_of_the_rate_per_second_with_1_mol_per_L_of_etchant": {"ωB97M-V": -4.2, "PBE0-D3(BJ)": -4.8, "r²SCAN-D4": -4.2, "LC-ωPBE-D3(BJ)": -5.2, "ωB97M-V in C-PCM": -4.5}, "log10_of_the_dilute_rate_constant_from_the_separate_reactants_by_ωB97M-V_L_per_mol_s": -4.2}, {"celsius": 80, "barrier_by_ωB97M-V_kJ_per_mol": 108.8, "log10_of_the_rate_per_second_with_1_mol_per_L_of_etchant": {"ωB97M-V": -3.2, "PBE0-D3(BJ)": -3.7, "r²SCAN-D4": -3.2, "LC-ωPBE-D3(BJ)": -4.0, "ωB97M-V in C-PCM": -3.5}}, {"celsius": 160, "barrier_by_ωB97M-V_kJ_per_mol": 125.5, "log10_of_the_rate_per_second_with_1_mol_per_L_of_etchant": {"ωB97M-V": -2.2, "PBE0-D3(BJ)": -2.5, "r²SCAN-D4": -2.2, "LC-ωPBE-D3(BJ)": -2.8, "ωB97M-V in C-PCM": -2.4}}], "another_path": {"mechanism": "direct: no adduct of the new group was found to lie on the path", "points": ["the reactants' complex", {"point": "saddle 3", "what": "Between the two ends of its descents, Si2–O11 forms, Si2–O5 breaks, H25 moves from O11 to O13 and H27 moves from O12 to O5.", "unstable_mode_per_cm": "577i", "that_mode_mostly_changes": ["O5–H27", "O12–H27"], "free_energy_at_25_C_kJ_per_mol": {"ωB97M-V": 98.3, "PBE0-D3(BJ)": 97.8, "r²SCAN-D4": 92.4, "LC-ωPBE-D3(BJ)": 99.2, "ωB97M-V in C-PCM": 102.5}, "energy_without_thermal_terms_by_ωB97M-V_kJ_per_mol": 31.2, "centre": "Si2", "centre's_charge": 1.79, "centre's_neighbours": [{"atoms": "Si2–O5", "group": "O(Si), which leaves", "length_ang": 1.896, "bond_order": 0.41, "charge": -0.92, "hydrogen_bonds_accepted": 1}, {"atoms": "Si2–C1", "group": "CH₃", "length_ang": 1.859, "bond_order": 0.8, "charge": -0.92, "angle_from_the_leaving_atom": 92}, {"atoms": "Si2–O3", "group": "OH", "length_ang": 1.654, "bond_order": 0.76, "charge": -0.91, "hydrogen_bonds_accepted": 0, "angle_from_the_leaving_atom": 94}, {"atoms": "Si2–O4", "group": "OH", "length_ang": 1.662, "bond_order": 0.74, "charge": -0.91, "hydrogen_bonds_accepted": 0, "angle_from_the_leaving_atom": 92}, {"atoms": "Si2–O11", "group": "OH₂", "length_ang": 1.949, "bond_order": 0.36, "charge": -0.7, "hydrogen_bonds_accepted": 0, "angle_from_the_leaving_atom": 178}], "other_changing_bonds": [{"atoms": "O5–H27", "length_ang": 1.211, "bond_order": 0.41}, {"atoms": "O12–H27", "length_ang": 1.207, "bond_order": 0.42}], "other_imaginary_modes_counted_as_real_per_cm": ["20i"]}, "the products' complex"], "barrier_at_25_C_kJ_per_mol": {"ωB97M-V": 98.3, "PBE0-D3(BJ)": 97.8, "r²SCAN-D4": 92.4, "LC-ωPBE-D3(BJ)": 99.2, "ωB97M-V in C-PCM": 102.5}}, "net_reaction": {"about": "That bond's reaction with the neutral reagent, between separate molecules in the continuum with no explicit water, each at 1 mol/L but for water, which is pure. Against eight measured equilibria, ωB97M-V's net reactions are 28 kJ/mol (109%) too favourable for the four in which HF replaces a borate's OH, and 6 (47%) off on average for the rest.", "smiles": "C[Si](O)(O)O[Si](O)(O)O + O >> C[Si](O)(O)O + O[Si](O)(O)O", "free_energy_at_25_C_kJ_per_mol": {"ωB97M-V": 4.4, "PBE0-D3(BJ)": 4.9, "r²SCAN-D4": 3.5, "LC-ωPBE-D3(BJ)": 5.9, "CCSD(T)": 5.7, "ωB97M-V in C-PCM": 6.7}, "energy_without_thermal_terms_by_ωB97M-V_kJ_per_mol": 22.9}, "other_saddles_or_held_points": {"about": "These are the structures' own B3LYP-D4 energies, with no thermal terms, above the reactants' complex. None is on the paths above.", "list": [{"between": ["the reactants' complex", "an adduct"], "is_a_saddle": true, "energy_kJ_per_mol": 98.5, "changing_bonds_ang": ["Si–O 2.20"]}, {"between": ["the products' complex", "an adduct"], "is_a_saddle": true, "energy_kJ_per_mol": 112.1, "changing_bonds_ang": ["Si–O 1.89", "O–H 1.22", "O–H 1.20"]}]}, "starts_in_the_search": 8759, "series": ["Si–OSi(OH)₃, with OH or CH₃ on the centre, in which what changes is the number of CH₃ groups on the centre", "Si(CH₃)(OH)₂–OSi(OH)₃ with each etchant"], "structures_ang": {"the separate cluster": ["C 2.202 -0.424 -1.219", "Si 0.747 -0.861 -0.187", "O -0.533 -1.465 -1.049", "O 1.252 -1.930 0.954", "O 0.080 0.462 0.525", "Si -1.331 1.271 0.646", "O -1.255 2.757 -0.022", "O -1.730 1.491 2.215", "O -2.477 0.441 -0.173", "H 3.002 0.012 -0.599", "H 1.919 0.311 -1.988", "H 2.605 -1.317 -1.722", "H -0.440 -2.293 -1.544", "H 0.608 -2.295 1.581", "H -0.762 3.458 0.430", "H -1.741 0.724 2.807", "H -2.147 -0.343 -0.656"], "the reactants' complex": ["C 2.907 -1.699 -0.694", "Si 1.478 -0.552 -0.774", "O 0.028 -1.351 -0.934", "O 1.541 0.511 -2.038", "O 1.385 0.389 0.561", "Si 0.422 1.202 1.599", "O -0.167 2.552 0.908", "O 1.243 1.617 2.946", "O -0.805 0.232 2.083", "O -2.069 0.155 -1.497", "O -0.595 2.266 -1.819", "O -0.614 -2.419 1.489", "O -3.176 0.523 0.743", "H 2.782 -2.404 0.144", "H 2.989 -2.283 -1.625", "H 3.846 -1.143 -0.545", "H -0.250 -1.884 -0.146", "H 1.767 0.186 -2.924", "H -0.370 2.543 -0.057", "H 1.947 2.281 2.884", "H -0.709 -0.749 1.982", "H -1.617 1.042 -1.702", "H -1.307 -0.487 -1.320", "H -2.399 0.436 1.348", "H -0.761 2.986 -2.448", "H -2.573 0.279 -0.590", "H 0.073 -2.955 1.918", "H -1.440 -2.916 1.606", "H -3.794 -0.180 1.002", "H 0.238 1.821 -2.100"], "saddle 1": ["C -0.230 1.579 0.938", "Si 0.868 0.713 -0.279", "O 2.372 0.197 0.176", "O 0.411 0.594 -1.875", "O 0.182 -0.944 -0.013", "Si -0.671 -1.869 -1.113", "O 0.278 -2.320 -2.363", "O -1.107 -3.254 -0.403", "O -2.016 -1.059 -1.574", "O -1.746 -3.292 2.261", "O 1.755 2.519 -0.731", "O 0.472 -1.798 2.231", "O 0.102 4.513 -1.215", "H 0.049 2.623 1.128", "H -0.215 1.033 1.894", "H -1.267 1.554 0.565", "H 3.053 0.878 0.280", "H 0.552 1.347 -2.465", "H 0.644 -1.596 -2.896", "H -1.429 -3.280 0.529", "H -1.871 -0.187 -1.973", "H 0.345 -1.371 1.069", "H -1.756 -4.167 2.684", "H -2.556 -2.849 2.563", "H 2.407 2.524 -1.453", "H 1.132 3.290 -0.906", "H 1.262 -2.362 2.290", "H -0.315 -2.388 2.400", "H 0.108 5.178 -0.507", "H -0.814 4.193 -1.244"], "intermediate 1": ["C -1.971 -1.133 1.112", "Si -0.172 -1.075 0.673", "O 0.421 -1.737 -0.731", "O 0.893 -0.313 1.688", "O -0.403 0.507 -0.374", "Si -0.001 0.711 -1.993", "O -0.410 2.205 -2.444", "O 1.611 0.512 -2.167", "O -0.898 -0.277 -2.929", "O -1.239 2.508 0.886", "O 0.204 -2.720 1.571", "O -0.010 4.314 -0.782", "O 2.665 -3.501 1.592", "H -2.199 -1.845 1.918", "H -2.320 -0.135 1.417", "H -2.552 -1.425 0.221", "H 0.655 -2.676 -0.752", "H 1.081 0.618 1.497", "H -0.195 2.993 -1.886", "H 1.970 -0.333 -1.852", "H -0.802 -1.227 -2.762", "H -0.797 1.333 0.143", "H -0.868 3.278 0.392", "H -2.204 2.610 0.848", "H -0.155 -2.819 2.469", "H 1.176 -3.031 1.594", "H -0.440 5.142 -1.051", "H 0.901 4.560 -0.553", "H 3.252 -2.799 1.267", "H 2.807 -4.247 0.987"], "saddle 2": ["C -1.537 -0.666 1.143", "Si 0.180 -0.921 0.514", "O 0.357 -1.803 -0.882", "O 1.455 -0.049 1.029", "O -0.271 0.717 -0.885", "Si 0.292 1.091 -2.410", "O -0.910 1.507 -3.435", "O 1.322 2.346 -2.295", "O 0.950 -0.276 -2.987", "O -0.883 2.854 0.586", "O 0.629 -2.284 1.651", "O 1.872 2.568 0.353", "O -0.727 -4.416 1.776", "H -1.823 -1.455 1.853", "H -1.609 0.303 1.660", "H -2.256 -0.659 0.311", "H 0.709 -2.703 -0.798", "H 1.616 0.883 0.745", "H -1.228 2.422 -3.439", "H 1.704 2.512 -1.399", "H 0.858 -1.034 -2.362", "H -0.601 1.499 -0.353", "H -1.387 3.569 0.165", "H -1.361 2.648 1.406", "H 1.570 -2.493 1.785", "H 0.071 -3.160 1.697", "H 1.002 2.934 0.621", "H 2.548 3.077 0.824", "H -0.972 -4.740 0.893", "H -1.572 -4.270 2.234"], "the products' complex": ["C -0.742 3.307 -2.044", "Si -0.338 1.955 -0.868", "O -1.498 1.739 0.314", "O -0.294 0.480 -1.608", "O -0.931 -0.432 1.784", "Si -1.295 -1.869 1.119", "O -1.732 -1.527 -0.428", "O 0.082 -2.762 1.206", "O -2.425 -2.741 1.900", "O 1.116 2.284 -0.187", "O 1.710 0.482 1.851", "O 2.083 -0.814 -1.871", "O 2.368 -1.610 0.497", "H 0.031 3.377 -2.827", "H -0.789 4.278 -1.524", "H -1.712 3.124 -2.531", "H -1.789 2.508 0.829", "H -0.879 -0.244 -1.280", "H -2.066 -2.227 -1.010", "H 0.036 -3.730 1.255", "H -3.353 -2.458 1.892", "H 2.265 -1.318 -0.508", "H 1.421 1.703 0.547", "H -1.247 0.396 1.334", "H 2.149 0.724 2.681", "H 0.803 0.181 2.084", "H 1.998 -1.530 -2.520", "H 1.212 -0.341 -1.868", "H 1.566 -2.165 0.725", "H 2.248 -0.767 1.058"], "saddle 3": ["C 1.112 -0.256 1.782", "Si 0.117 -1.190 0.521", "O 0.826 -2.234 -0.548", "O -1.543 -1.147 0.581", "O 0.170 0.275 -0.681", "Si 1.164 0.610 -1.954", "O 0.734 1.999 -2.658", "O 1.012 -0.731 -2.892", "O 2.720 0.843 -1.522", "O -1.829 2.957 -2.415", "O 0.031 -2.733 1.708", "O -1.285 2.070 0.028", "O -0.984 -2.314 4.085", "H 0.651 0.728 1.961", "H 1.218 -0.776 2.744", "H 2.120 -0.068 1.378", "H 0.880 -1.962 -1.484", "H -1.988 -0.525 -0.011", "H -0.202 2.309 -2.683", "H 1.640 -0.891 -3.613", "H 3.247 0.089 -1.218", "H -0.323 -2.434 4.786", "H -1.941 3.905 -2.595", "H -2.568 2.516 -2.867", "H -0.360 -2.577 2.626", "H -0.411 -3.516 1.339", "H -0.526 1.192 -0.304", "H -1.593 2.510 -0.817", "H -0.809 2.743 0.544", "H -1.279 -1.393 4.179"]}, "run_times": ["search by a learned potential (OrbMol-v2) plus a model of solvation (30 atoms): 835 s on 32 vCPUs (AMD EPYC).", "convergence of saddles, with the descents to their ends, by B3LYP-D4 in C-PCM water, in PySCF, 5 runs (30 atoms): 848 to 976 s each on 16 vCPUs (AMD EPYC).", "relaxation of the lowest candidates by B3LYP-D4 in C-PCM water, in PySCF, 3 runs (30 atoms): 351 to 624 s each on 16 vCPUs (AMD EPYC, Intel Xeon).", "vibrations by B3LYP-D4 in C-PCM water, in PySCF, 6 runs (30 atoms): 591 to 839 s each on 32 vCPUs (AMD EPYC, Intel Xeon).", "search by a learned potential (OrbMol-v2) plus a model of solvation, 3 runs (11 to 17 atoms): 84 to 310 s each on 16 vCPUs (AMD EPYC, Intel Xeon).", "relaxation of the lowest candidates by B3LYP-D4 in C-PCM water, in PySCF (17 atoms): 182 s on 8 vCPUs (AMD EPYC).", "vibrations by B3LYP-D4 in C-PCM water, in PySCF (17 atoms): 207 s on 16 vCPUs (AMD EPYC).", "relaxation of the lowest candidates by B3LYP-D4 in C-PCM water, in PySCF, 4 runs (3 to 13 atoms): 17 to 107 s each on 4 vCPUs (AMD EPYC).", "vibrations by B3LYP-D4 in C-PCM water, in PySCF, 4 runs (3 to 13 atoms): 7 to 157 s each on 4 vCPUs (AMD EPYC, Intel Xeon).", "search by a learned potential (OrbMol-v2) plus a model of solvation, 2 runs (3 to 9 atoms): 10 to 208 s each on 4 vCPUs (AMD EPYC).", "def2-TZVPD single points in PySCF, in four functionals in SMD water, and in ωB97M-V also in C-PCM and a vacuum, 6 runs (30 atoms): 648 to 884 s each on 8 vCPUs (AMD EPYC, Intel Xeon).", "def2-TZVPD single points in PySCF, in four functionals in SMD water, and in ωB97M-V also in C-PCM and a vacuum, 5 runs (3 to 17 atoms): 18 to 350 s each on 4 vCPUs (AMD EPYC, Intel Xeon)."]}